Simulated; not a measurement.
{"formula": "MnNiRhGa", "space_group": "F-43m", "property": "optical response and colour of a metal", "method": {"name": "r²SCAN", "program": "dft", "known_error": "In our tests on 21 metals, its reflectance near 633 nm missed the measured one by 4 percentage points in the median, but by 19 to 28 in copper, TiN and AuAl₂, and in an earlier test by 38 in VN."}, "notes": ["The spectrum is that of independent particles, without local fields or spin–orbit coupling. The free electrons' damping isn't calculated, but taken as 0.1 eV. The transitions between bands are smeared by 0.1 eV, and their lifetimes, which would smooth peaks and dips, are left out.", "A reflectance is a flat surface's at normal incidence, and the colour is that of its mirror reflection in daylight. They and ε are means over polarisations. The film is free-standing and has that mean ε, and the sunlight is AM1.5G. The sphere is far smaller than the wavelength, and a value for a range is a mean over photon energy.", "These are the figures of the magnetic order that is given, and can change much with that order. The plasma energy and colour can be far off if the moments are false.", "The lowest plasmon is taken as the first energy at which ε₁ rises through zero with an ε₂ under 2, or under 5 if that zero is sharp. The strongest peak of energy loss can lie far higher. Over 8 eV ε₁ often grazes zero, so the plasmon can be many eV wide, and another zero could have counted. Its energy hasn't been tested against measurement.", "The remaining notes are on the crystal's structure and ground state.", "r²SCAN can give a metal moments that are too large, or that the real one lacks, and can choose the wrong order."], "structure": {"cell": {"a": 5.922}, "sites": [["Mn", "4a", 0, 0, 0], ["Ni", "4c", 0.25, 0.25, 0.25], ["Rh", "4d", 0.75, 0.75, 0.75], ["Ga", "4b", 0.5, 0.5, 0.5]], "relaxed_in": "r²SCAN", "starting_structure": "a calculated one from the Open Quantum Materials Database"}, "values": {"unscreened_plasma_energy_of_free_electrons_eV": 5.64, "lowest_plasmon_eV": 14.86, "interband_onset_eV": null, "reflectance_percent": {"450 nm": 45, "550 nm": 47, "633 nm": 51, "650 nm": 52}, "permittivity_at_633_nm": {"ε1": -0.49, "ε2": 17}, "interband_ε2": {"0.5 eV": 31, "0.75 eV": 15, "1 eV": 13, "1.25 eV": 14, "1.5 eV": 17, "2 eV": 16, "3 eV": 11, "5 eV": 8.1}, "plasmonic_quality_−ε1/ε2_at_633_nm": 0.03, "colour_CIELAB": {"L*": 75, "a*": 3, "b*": 4, "C*": 5}, "sunlight_absorbed_by_an_opaque_piece_percent": 44, "daylight_through_a_10_nm_film_percent": 31, "absorption_of_a_small_sphere_in_water_um2_per_um3": {"400 to 700 nm": 18, "700 to 1350 nm": 7.6}, "mean_interband_ε2_from_800_to_2500_nm": 16}, "ground_state": {"method": "r²SCAN", "program": "dft", "energy_above_hull_meV_per_atom": 14, "magnetic_order": "ferromagnetic"}, "notes_on_the_results": {"notes": ["The mean ε₁ first rises through zero at 1.40 eV, but with an ε₂ of 17 that is too damped to count as a plasmon. The lowest zero that is sharp, or has little loss, is the plasmon at 14.86 eV.", "Up to 8 eV, the mean ε₂ of the transitions between bands has local peaks of 18 at 1.7 eV and 15 at 4.0 eV. It is already over 1 at 0.3 eV, the lowest energy that is looked at, so no onset is given. A clear window, in which it stays under 1 just above the plasmon, is looked for only where the plasmon lies under 5 eV.", "Between 0.5 and 5 eV, a small sphere of it in water absorbs with its most prominent peak at 3.06 eV, where its cross-section for each volume is 26 μm² per μm³ and ε is 1.4 + 10i. By 5 eV that cross-section has risen further, to 62. The sphere's plasmon needs ε₁ near −3.5 and a small ε₂."]}, "run_times": {"this_property": ["r²SCAN single point with independent-particle optics (4 atoms, 16×16×16 k-mesh, 69 bands, k·p interpolation between the k-points, spin-polarised): 95 s on 4 vCPUs (AMD EPYC)."]}}